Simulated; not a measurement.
{"formula": "Tl2SrBr4", "space_group": "C2/m", "property": "electric field gradients and quadrupole couplings", "method": {"name": "r²SCAN+rVV10", "program": "dft", "known_error": "In our tests on 74 crystals, 83 quadrupole couplings of various elements lay typically 10% from the measured ones, and within 25% four times in five, though small ones can be far off."}, "notes": ["The gradients are for atoms at rest. Vzz is the tensor's principal value of largest size. A coupling is the size of eQVzz/h, for the isotope's tabulated quadrupole moment Q (Stone, IAEA, INDC(NDS)-0833, 2021). A site's number counts its element's sites in the structure's order.", "Spin–orbit coupling is left out, which can move the gradients at and beside Tl. In our tests it moved some heavy elements' by next to nothing, and Bi's in Bi₂Se₃ by over half.", "We haven't compared a gradient at Tl with measurement, so the known error doesn't cover it.", "The remaining notes are on the crystal's structure and ground state.", "Without spin–orbit coupling, the gap in r²SCAN+rVV10 of a halide of Tl or Pb is typically about 10% too narrow.", "With spin–orbit coupling a gap in r²SCAN+rVV10 is usually too narrow, so it needn't be nearer the real one than the gap without."], "caution": "The crystal's structure or ground state is in some doubt; see the notes after the results.", "values": {"sites": {"Tl": {"Vzz_1e21_V_per_m2": 4.35, "asymmetry": 0.06}, "Sr": {"Vzz_1e21_V_per_m2": 3.56, "asymmetry": 0.05, "isotope": "87Sr", "quadrupole_coupling_size_MHz": 26.2, "highest_NQR_line_MHz": 4.37}, "Br1": {"Vzz_1e21_V_per_m2": 2.22, "asymmetry": 0.53, "Vzz_axis": "at 19° to its shortest bond (to Sr)", "isotope": "79Br", "quadrupole_coupling_size_MHz": 16.5, "highest_NQR_line_MHz": 8.65}, "Br2": {"Vzz_1e21_V_per_m2": -7.85, "asymmetry": 0.08, "Vzz_axis": "at 65° to its shortest bond (to Sr)", "isotope": "79Br", "quadrupole_coupling_size_MHz": 58.6, "highest_NQR_line_MHz": 29.3}}}, "structure": {"cell": {"a": 12.739, "b": 4.573, "c": 9.113, "beta": 117.08}, "sites": [["Tl", "4i", 0.3488, 0, 0.3424], ["Sr", "2a", 0, 0, 0], ["Br", "4i", 0.0832, 0, 0.3672], ["Br", "4i", 0.3273, 0, 0.9258]], "relaxed_in": "r²SCAN+rVV10", "starting_structure": "a calculated one from the Alexandria database"}, "ground_state": {"method": "r²SCAN+rVV10", "program": "dft", "energy_above_hull_meV_per_atom": 49, "magnetic_order": "none"}, "notes_on_the_results": {"notes": ["By Löwdin's projections, Br1's p orbital along the axis of Vzz holds 1.79 electrons, and the two across it 1.81 each on average; Br2's p orbital along the axis of Vzz holds 1.85 electrons, and the two across it 1.78 each on average. These counts move charge from anions to cations, so they compare only between sites with like neighbours, and to about 0.03 electron. In our tests an imbalance of under 0.2 electron followed the gradient poorly.", "The remaining notes are on the crystal's structure and ground state.", "The crystal's relaxation moved far from the starting structure."]}, "run_times": {"this_property": ["r²SCAN+rVV10 single point with electric field gradients (7 atoms, 180 k-points): 19 s on 4 vCPUs (Intel Xeon).", "r²SCAN+rVV10 single point (7 atoms, 180 k-points): 17 s on 4 vCPUs (Intel Xeon).", "Together these used 2.4 vCPU-minutes."]}}